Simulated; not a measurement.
{"formula": "Ag2AuAsS4", "space_group": "I-4", "property": "band gap", "method": {"name": "HSE06, without phonons or spin–orbit coupling, but for the values that name the coupling", "program": "dft", "known_error": "In our tests on 80 compounds of Cu or Ag, HSE06 missed the measured gap by 0.35 eV on average, and was usually too narrow."}, "notes": ["The change that spin–orbit coupling makes to the gap is from HSE06 made self-consistent with it.", "The remaining notes are on the crystal's structure and ground state.", "The ground state's two gaps alone don't show whether spin–orbit coupling has inverted the bands."], "structure": {"cell": {"a": 5.722, "c": 11.01}, "sites": [["Ag", "2a", 0, 0, 0], ["Ag", "2c", 0, 0.5, 0.25], ["Au", "2b", 0, 0, 0.5], ["As", "2d", 0, 0.5, 0.75], ["S", "8g", 0.2195, 0.2724, 0.6335]], "relaxed_in": "r²SCAN", "starting_structure": "a calculated one from the Alexandria database"}, "values": {"band_gap_eV": 0.91, "gap_type": "direct", "valence_top_at": "Γ", "conduction_bottom_at": "Γ", "least_direct_gap_eV": 0.91, "band_gap_with_spin_orbit_eV": 0.82, "least_direct_gap_with_spin_orbit_eV": 0.82}, "ground_state": {"method": "r²SCAN", "program": "dft", "energy_above_hull_meV_per_atom": 93, "band_gap_eV": 0.26, "band_gap_with_spin_orbit_eV": 0.17, "magnetic_order": "none"}, "run_times": {"this_property": ["HSE06 single point with band energies, 2 runs (8 atoms, 75 k-points): 23 s (bands at 3 k-points) and 37 s (bands at 5 k-points) on 16 vCPUs (AMD EPYC).", "HSE06 single point (8 atoms, 75 k-points): 16 s on 16 vCPUs (AMD EPYC).", "HSE06+SOC single point (8 atoms, 75 k-points): 89 s on 16 vCPUs (AMD EPYC).", "HSE06+SOC single point with band energies (8 atoms, 75 k-points, bands at 3 k-points): 2.7 min on 16 vCPUs (AMD EPYC).", "Together these used 88 vCPU-minutes."]}}